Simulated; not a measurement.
{"formula": "CuCo2F6", "space_group": "P4_2/mnm", "property": "Bader charges", "method": {"name": "r²SCAN+U (U = 2.3 eV on Co), with Bader's analysis of the density", "program": "our DFT code", "known_error": "In our tests on over 100 crystals, our DFT code's and VASP's mean charges of an element differed by 0.01 e in the median, and by about 0.3 e at most, in perchlorates, where our DFT code's match a calculation with all the electrons."}, "notes": ["A Bader charge is not an oxidation state: in a salt it's usually smaller, and in an alloy it also counts how the atoms share the space.", "Our own script averages the atoms' charges, and gives any maximum of the density on a bond between two like atoms of a non-metal or metalloid to those atoms.", "The remaining notes are on the crystal's structure and ground state.", "r²SCAN+U can choose the wrong magnetic order, or give one to a crystal that really has none."], "caution": "The crystal's structure or ground state is in some doubt; see the notes after the results.", "values": {"mean_charges_e": {"Cu": 1.43, "Co": 1.57, "F": -0.76}, "mean_basin_volumes_Å3": {"Cu": 8.9, "Co": 9.2, "F": 12.6}}, "structure": {"cell": {"a": 4.616, "c": 9.682}, "sites": [["Cu", "2a", 0, 0, 0], ["Co", "4e", 0, 0, 0.3332], ["F", "4f", 0.2948, 0.2948, 0], ["F", "8j", 0.3031, 0.3031, 0.3315]], "relaxed_in": "r²SCAN+U (U = 2.3 eV on Co)", "starting_structure": "a calculated one from the Alexandria database"}, "ground_state": {"method": "r²SCAN+U", "program": "our DFT code", "energy_above_hull_meV_per_atom": 15, "magnetic_order": "antiferromagnetic"}, "notes_on_the_results": {"notes": ["The remaining notes are on the crystal's structure and ground state.", "The crystal has moments on Cu, which has no U, and in our tests on such compounds the gap in r²SCAN+U was typically a third of HSE06's."]}, "run_times": {"this_property": ["Our DFT code, r²SCAN+U single point with Bader charges (18 atoms, 192 k-points, spin-polarised): 30 s on 16 vCPUs (AMD EPYC)."]}}